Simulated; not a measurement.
{"formula": "La4ScZn5", "space_group": "P4/mmm", "property": "magnetic ground state among collinear orders", "method": {"name": "r²SCAN", "program": "dft", "known_error": "On metals with no moment on V to Ni or in an f shell in our tests, it told rightly whether a magnet has a net moment or is an antiferromagnet in 4 of 7, gave moments to 7 of 18 that have no magnetic order, and made weak magnets' moments several times too large. Its competing phases and elements may have used any of our builds. Put on one zero, their energies agreed within 0.13 meV per atom in nine of ten, but about one magnetic run in fifty ended in another state."}, "notes": ["The moments are spins alone, and a site's is that within a sphere whose radius is about 0.4 of its atom's shortest bond.", "A label such as La1 counts that element's sites, in the structure's order.", "The polarisation is averaged over about 0.1 eV."], "caution": "Some of these results are doubtful; see the notes after them.", "values": {"magnetic_order": "ferromagnetic", "kind_of_order_is_decided_in_this_method": false, "net_moment_μB_per_formula_unit": 0.71, "magnetisation_T": 0.034, "site_moments_μB": {"La1": 0.12, "La2": [0.08, -0.08], "Sc": 0.08}, "spin_polarisation_at_fermi_level_percent": 5, "list_of_orders": [{"order": "parallel spins", "energy_meV_per_magnetic_atom": -0.4}, {"order": "no moments", "energy_meV_per_magnetic_atom": 0.3}]}, "structure": {"cell": {"a": 3.64, "c": 18.639}, "sites": [["La", "2g", 0, 0, 0.187], ["La", "2g", 0, 0, 0.3957], ["Sc", "1a", 0, 0, 0], ["Zn", "1d", 0.5, 0.5, 0.5], ["Zn", "2h", 0.5, 0.5, 0.0752], ["Zn", "2h", 0.5, 0.5, 0.2927]], "relaxed_in": "r²SCAN", "starting_structure": "a calculated one from the Alexandria database"}, "ground_state": {"method": "r²SCAN", "program": "dft", "energy_above_hull_meV_per_atom": 28}, "notes_on_the_results": {"notes": ["By their coarse meshes of k-points, the list's energies can be several meV off.", "The magnetic order is undecided, since the lowest states are too close to rank with confidence. One of them has no moments, and the values are for another. DFT often gives a metal weak moments that the real one lacks, so this one's may not be real.", "This is the lowest state found from eight collinear starts. The list's distances and energies, per La or Sc atom, are from rougher runs with fewer k-points, on the structure relaxed from parallel spins. With the full k-points, and relaxed only where that promised a gain, the best other state lies 0.8 meV per La or Sc atom higher."]}}